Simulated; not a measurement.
{"formula": "BaBiO3", "space_group": "Fm-3m", "property": "orbital make-up of the electronic states", "method": {"name": "r²SCAN, with Löwdin's projections of the states", "program": "our DFT code", "known_error": "In our tests on 61 crystals, our DFT code and VASP agreed within 0.05 eV on a centre and 1 point on a share nine times in ten, but another choice of orbitals often changes a share by 10 to 60% of itself, and typically moves a centre by 0.1 eV, or by 0.3 for an early metal's d and 0.7 for a metal's p."}, "notes": ["Our DFT code projects the states on free atoms' orbitals, made orthogonal by Löwdin's method, and our own script averages over energy, so counts and shares are approximate.", "A shell's centre is the mean energy of the middle 80% of its filled states, over all its element's atoms, and its marks are the means around their 10% and 90% points. Its count includes its share of the bonds, so a formally empty shell has one too.", "What a shell has below the lowest energy that is counted, as in the 2s bands of N, O and F, is left out, so its count can be short.", "Energies are from the Fermi level, and states are counted down to −12 eV, or −17 for Ba 5p and Bi 6s. A shell may have gaps between its marks, so its centre is a mean and needn't be a level. Weight in a distant band can pull a mark far out, and the centre too.", "Densities of states are of both spins, and are converged to about 5%, except beside narrow peaks and in dips. Those at the Fermi level are averaged over about 0.1 eV, so beside a steep edge they take in its tail.", "The rest of the states lies in shells that aren't named, such as most elements' outer s, or in no orbital, as between the atoms. Most metals' empty p shells aren't projected on, so their neighbours' counts and shares take in part of that weight.", "The empty d shell of Ba is projected on for the shares, and not for the counts.", "The d shell of Ba is wide enough to take in part of the neighbours' states, so its weight at the Fermi level can be too high.", "These states are calculated without spin–orbit coupling, which would split Ba 5p and Bi 6p."], "caution": "The crystal's structure or ground state is in some doubt; see the notes after the results.", "values": {"filled_shells": {"Ba 5p": {"electrons_per_atom": 5.9, "centre_eV": -12.83, "lower_mark_eV": -13.0, "upper_mark_eV": -12.7}, "Bi 6s": {"electrons_per_atom": 1.3, "centre_eV": -9.02, "lower_mark_eV": -11.6, "upper_mark_eV": -1.2}, "Bi 6p": {"electrons_per_atom": 1.2, "centre_eV": -5.21, "lower_mark_eV": -7.1, "upper_mark_eV": -3.1}, "O 2p": {"electrons_per_atom": 5.1, "centre_eV": -3.26, "lower_mark_eV": -6.0, "upper_mark_eV": -2.1}}, "states_at_the_fermi_level_per_eV_per_atom": 0.032, "mean_states_per_eV_per_atom_in_ranges_from_the_fermi_level": {"−1.5 to 0 eV": 0.095, "−0.3 to 0 eV": 0.11, "0 to 0.3 eV": 0.018, "0 to 1.5 eV": 0.092}, "shares_at_the_fermi_level_percent": {"O 2p": 65, "Bi 6s": 25, "Bi 6p": 5, "the rest": 5}, "states_at_the_fermi_level_per_eV_per_atom_of_its_element": {"Ba 5d": 0.0, "Bi 6s": 0.04, "Bi 6p": 0.008, "O 2p": 0.035}}, "structure": {"cell": {"a": 8.742}, "sites": [["Ba", "8c", 0.25, 0.25, 0.25], ["Bi", "4a", 0, 0, 0], ["Bi", "4b", 0.5, 0.5, 0.5], ["O", "24e", 0.2418, 0, 0]], "relaxed_in": "r²SCAN", "starting_structure": "a calculated one from the Materials Project"}, "ground_state": {"method": "r²SCAN", "program": "our DFT code", "energy_above_hull_meV_per_atom": 21, "magnetic_order": "none"}, "notes_on_the_results": {"notes": ["Within 1.5 eV of the Fermi level the density of states, per eV and atom and averaged over about 0.1 eV, is highest (0.17) at +1.15 eV. Within 1.5 eV of the Fermi level it is lowest (0.015) at +0.10 eV.", "The remaining notes are on the crystal's structure and ground state.", "The crystal lies 21 meV per atom above another structure of this formula, a measured one (COD 2100570) in space group C2/m.", "The ground state's bands, in r²SCAN, touch or overlap only slightly, and that functional can close a real gap."]}, "run_times": {"this_property": ["Our DFT code, r²SCAN single point with density of states, 2 runs (10 atoms, 7×7×7 k-mesh, 13×13×13 k-mesh for the density of states): 22 to 30 s each on 4 vCPUs.", "Of these, the runs added for the analysis of the shells used 88 vCPU-seconds.", "Of these, the runs added for the analysis of the Fermi level used 2.0 vCPU-minutes."]}}